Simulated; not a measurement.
{"material": "amorphous SiO₂/largely crystalline HfO₂ with an oxide layer of Sc, at 10.9×10¹⁴ cations/cm²", "family": "thinner and thicker dipole layers between amorphous silica and largely crystalline hafnia", "design": {"dopant": "Sc", "codopant": null, "share": 50, "cations": 12}, "added_cations_1e14_per_cm2": {"Sc": 10.88}, "method": "Learned potentials made this structure. NEP89 quenched the two films, and PET-MAD relaxed them, and then, with every mass set to 25 u, melted the middle of the stack at 5000 K, held it at 3200 K for 4.5 ps, cooled it to 1400 K in 9 ps and then to 100 K, and relaxed it. r²SCAN at 500 eV (PAW, Γ point, dipole correction) then relaxed it for up to 12 steps, towards 0.12 eV/Å. Atoms tagged 0 stayed where the potentials put them, and those tagged 2 moved as one body. The undoped stacks' and crystalline oxides' values were calculated beforehand in the DFT code, with the same PAW files. A threshold shift is the vacuum step of a blank, which is the same stack with a layer of HfO₂, less this stack's. The blank's layer has as many cations as this one. What HSE06 adds to the blank is taken from a blank with eight. No cell was tested for whether bonds still join the silica to the hafnia.", "check_against_measurements": "At this dose the method failed its check. With La, Al and Y, mean shifts from the blank were 0.37 V off, where predicting no shift gives 0.29, though the three came out in the measured order. From the stack with no layer, which wasn't the check's zero, they were 0.20 V off. The measured values were interpolated or scaled from other doses, and the other elements and quantities are unchecked at this one. Measured with Sc alone, in other stacks: −0.05 V for a whole film of its oxide, with fixed charge taken out (Adachi et al., ECS Transactions 11(4), 157, 2007).", "limits": "There is no silicon channel, gate metal or fixed charge, and the layer was put at the interface by hand. The potentials have no explicit long-range electrostatics. PET-MAD's energies favour large dipoles more than r²SCAN's do, so it probably exaggerates differences between layers. The slab's free faces can set its gap. The melt's height is fixed by an assumed volume for each oxide, which the added thickness mostly repeats.", "note": "This is one small glass. Its step scatters from glass to glass by 0.6 to 1.2 V, depending on the layer, so only the mean of many is a prediction. A state's shares are as the DFT code divides it among the atoms, and another division would give other shares.", "zero_of_the_shifts": "The blank only adds HfO₂ to HfO₂, which should shift nothing, yet its vacuum step lies 0.41 ± 0.05 V from that of the stack with no layer, for an unknown cause. So the zero of these shifts is unsure by about that much, and those from the blank were mostly more negative than the measured ones. This layer's mean shift is negative from the blank and positive from the stack with no layer, so the calculation doesn't show which way it moves a threshold.", "threshold_shift_of_all_cells_V": {"mean": -0.152, "standard_error": 0.078, "cells": 127, "mean_from_the_stack_with_no_layer": 0.263}, "r2SCAN": {"vacuum_step_hafnia_less_silica_eV": -0.24, "slab_gap_eV": 4.173, "highest_filled_state_shares": {"O": 0.94, "Si": 0.0, "Hf": 0.03, "Sc": 0.03}, "lowest_empty_state_shares": {"O": 0.66, "Si": 0.27, "Hf": 0.01, "Sc": 0.05}, "threshold_shift_V": -1.805, "largest_force_left_eV_per_angstrom": 0.106, "dopants": {"Sc": {"effective_coordination_number": 5.0, "oxygen_bond_angstrom": 2.086, "share_of_its_oxygens_on_Si": 0.32, "share_of_its_oxygens_on_Hf": 0.6}}, "Si_O_Si_bridges": 41, "oxygens_on_one_Si": 13, "O_O_bonds": 0}, "structure_from_the_learned_potentials": {"cell_angstrom": [10.5, 10.5, 29.0], "elements": "O O O O Si O O Si O O O Si O O Si O O Si O O O O O O O O O O Si O Si O Si O O Si O Si O O O O Si O Si O O Si O O Si Si Si O O Si O O O O O Si Si O Si Si O Si Si Si O O O O O O O O O O Hf Hf Hf Hf Hf O Hf O O Hf Hf O O O O O O O O Hf O O O Hf Hf O Hf O O Hf Hf O Hf O O Hf O O O O O O Hf O O Hf Hf Hf O O Hf Hf Hf O Hf O O O O O O O O O O Sc O O O O O O Sc O O Sc Sc O O Sc O O O Sc O Sc O Sc O Sc Sc Sc O Sc", "tags": "010000101011000010001100101101100111011101101010101010001111111000110110212121212221211122121222221122121221111222212111122112112111222211111221111111111111111111111111111111", "positions_angstrom": [[1.927, 1.31, 7.412], [4.296, 7.781, 11.919], [3.949, 4.829, 5.641], [0.362, 1.265, 5.291], [1.901, 1.433, 5.779], [4.692, 8.739, 5.157], [5.701, 8.472, 13.81], [2.369, 4.428, 5.771], [0.906, 2.184, 9.772], [0.579, 6.617, 7.215], [0.706, 4.336, 13.936], [7.074, 5.12, 11.401], [9.398, 4.539, 6.992], [5.057, 4.369, 7.842], [8.849, 8.543, 5.837], [2.846, 0.21, 5.265], [9.933, 5.712, 16.439], [0.757, 1.27, 8.529], [10.086, 7.746, 5.116], [2.122, 8.178, 5.636], [6.804, 8.688, 11.432], [1.619, 3.905, 11.555], [7.41, 8.107, 5.204], [7.438, 3.297, 8.217], [5.388, 2.482, 9.668], [5.612, 6.641, 6.451], [4.626, 7.96, 9.318], [0.166, 6.079, 11.866], [5.364, 5.053, 6.411], [4.686, 4.859, 14.902], [3.226, 1.123, 12.817], [6.166, 9.104, 7.275], [8.04, 3.655, 6.74], [3.253, 10.278, 13.677], [0.03, 5.151, 9.317], [9.514, 8.908, 8.824], [9.86, 1.13, 7.724], [0.896, 2.462, 11.408], [4.425, 1.126, 11.688], [7.033, 0.091, 15.077], [2.357, 2.89, 5.218], [8.348, 9.686, 9.644], [6.715, 9.011, 14.992], [6.804, 4.389, 5.93], [5.868, 7.768, 12.365], [1.598, 4.3, 7.227], [2.134, 7.278, 10.501], [5.981, 8.136, 5.967], [6.946, 0.854, 11.147], [1.528, 5.65, 5.016], [5.431, 1.099, 10.466], [9.491, 1.085, 6.137], [6.043, 3.758, 8.966], [8.904, 10.156, 5.685], [3.611, 9.394, 7.463], [0.962, 7.053, 5.698], [8.403, 5.783, 10.744], [0.386, 9.931, 9.041], [9.992, 7.714, 9.882], [1.756, 1.242, 12.033], [6.165, 4.91, 10.074], [7.812, 9.922, 11.176], [3.506, 8.105, 10.497], [8.875, 8.168, 7.411], [4.966, 9.235, 8.354], [0.256, 5.11, 7.73], [7.244, 3.739, 12.183], [9.918, 6.144, 10.442], [3.306, 9.262, 5.864], [1.263, 5.126, 12.584], [5.29, 10.467, 9.331], [8.444, 2.309, 5.917], [2.752, 6.499, 23.922], [2.718, 0.41, 20.29], [2.748, 1.25, 23.924], [2.773, 5.404, 20.342], [6.25, 8.939, 23.98], [9.486, 2.58, 19.783], [4.497, 1.289, 21.97], [4.447, 10.474, 18.405], [9.75, 5.128, 22.45], [4.5, 2.542, 23.554], [1.001, 7.791, 23.552], [9.912, 4.18, 18.558], [7.999, 7.792, 23.552], [2.787, 8.011, 20.31], [1.105, 6.689, 19.927], [9.732, 10.481, 20.288], [7.999, 1.292, 21.969], [1.0, 2.541, 23.553], [0.75, 1.286, 19.864], [2.75, 8.94, 23.984], [6.14, 5.313, 20.256], [1.001, 4.013, 22.164], [0.996, 1.29, 21.968], [2.75, 3.691, 23.982], [9.748, 6.496, 23.922], [7.997, 6.541, 21.967], [4.219, 7.911, 18.157], [2.846, 9.327, 18.81], [6.248, 6.498, 23.922], [9.75, 3.687, 23.975], [9.831, 7.837, 19.809], [2.752, 10.378, 22.455], [9.964, 9.104, 18.106], [6.25, 1.249, 23.924], [6.25, 5.128, 22.451], [8.084, 5.131, 18.52], [9.867, 5.356, 20.336], [8.034, 6.762, 19.794], [4.769, 1.373, 19.8], [7.999, 9.265, 22.164], [6.25, 10.378, 22.454], [9.75, 8.936, 23.975], [6.25, 3.69, 23.979], [7.995, 1.123, 19.651], [4.498, 6.539, 21.965], [8.151, 8.065, 17.996], [8.064, 5.368, 14.704], [1.188, 2.772, 18.613], [2.635, 5.388, 16.349], [4.5, 4.012, 22.165], [4.499, 7.79, 23.552], [9.395, 0.63, 17.845], [2.143, 2.874, 16.183], [8.0, 2.542, 23.553], [2.862, 4.121, 14.685], [6.103, 4.172, 18.412], [4.5, 9.263, 22.165], [9.633, 2.992, 16.796], [8.05, 1.383, 16.313], [4.469, 6.66, 19.858], [9.751, 10.378, 22.452], [1.004, 9.264, 22.166], [2.75, 5.127, 22.452], [7.999, 4.014, 22.163], [4.258, 2.929, 18.673], [8.152, 8.269, 14.739], [6.558, 2.563, 19.671], [6.316, 0.052, 20.35], [10.328, 8.498, 16.206], [9.75, 1.246, 23.925], [0.999, 6.539, 21.968], [1.259, 0.046, 18.19], [9.888, 2.476, 11.916], [2.848, 8.352, 13.712], [3.38, 2.501, 13.647], [0.912, 8.75, 13.096], [6.269, 7.799, 19.796], [9.964, 0.684, 15.278], [1.306, 7.983, 18.223], [6.022, 8.35, 16.3], [6.09, 9.142, 18.232], [2.856, 7.775, 15.552], [7.048, 0.432, 17.908], [9.873, 9.42, 14.329], [1.082, 8.94, 11.03], [1.058, 5.385, 18.361], [2.882, 9.596, 10.668], [1.2, 6.838, 16.53], [4.414, 5.384, 18.216], [8.863, 10.209, 12.36], [6.394, 6.255, 12.352], [8.135, 6.724, 16.236], [8.082, 2.667, 14.562], [0.686, 1.579, 16.711], [6.389, 5.65, 16.69], [2.695, 4.051, 17.948], [6.759, 2.984, 16.818], [8.174, 2.046, 12.658], [9.577, 4.2, 15.095], [6.539, 4.208, 15.144], [2.537, 5.815, 13.273], [4.469, 6.544, 16.431]]}, "structure_after_r2SCAN": {"cell_angstrom": [10.5, 10.5, 29.0], "elements": "O O O O Si O O Si O O O Si O O Si O O Si O O O O O O O O O O Si O Si O Si O O Si O Si O O O O Si O Si O O Si O O Si Si Si O O Si O O O O O Si Si O Si Si O Si Si Si O O O O O O O O O O Hf Hf Hf Hf Hf O Hf O O Hf Hf O O O O O O O O Hf O O O Hf Hf O Hf O O Hf Hf O Hf O O Hf O O O O O O Hf O O Hf Hf Hf O O Hf Hf Hf O Hf O O O O O O O O O O Sc O O O O O O Sc O O Sc Sc O O Sc O O O Sc O Sc O Sc O Sc Sc Sc O Sc", "tags": "010000101011000010001100101101100111011101101010101010001111111000110110212121212221211122121222221122121221111222212111122112112111222211111221111111111111111111111111111111", "positions_angstrom": [[1.927, 1.31, 7.412], [4.456, 7.968, 11.859], [3.949, 4.829, 5.641], [0.362, 1.265, 5.291], [1.901, 1.433, 5.779], [4.692, 8.739, 5.157], [5.968, 8.663, 13.665], [2.369, 4.428, 5.771], [0.965, 2.199, 9.742], [0.579, 6.617, 7.215], [1.143, 4.341, 13.715], [7.116, 5.129, 11.432], [9.398, 4.539, 6.992], [5.057, 4.369, 7.842], [8.849, 8.543, 5.837], [2.846, 0.21, 5.265], [10.382, 5.901, 15.926], [0.757, 1.27, 8.529], [10.086, 7.746, 5.116], [2.122, 8.178, 5.636], [7.011, 8.722, 11.291], [1.858, 4.083, 11.29], [7.41, 8.107, 5.204], [7.438, 3.297, 8.217], [5.379, 2.51, 9.666], [5.612, 6.641, 6.451], [4.696, 7.936, 9.282], [0.321, 6.15, 11.829], [5.364, 5.053, 6.411], [5.078, 4.995, 14.655], [3.407, 1.284, 12.785], [6.166, 9.104, 7.275], [8.04, 3.655, 6.74], [3.34, 10.518, 13.753], [0.035, 5.158, 9.311], [9.562, 8.914, 8.777], [9.86, 1.13, 7.724], [1.081, 2.655, 11.33], [4.543, 0.996, 11.645], [7.543, 0.144, 14.802], [2.357, 2.89, 5.218], [8.399, 9.772, 9.478], [7.132, 9.086, 14.756], [6.804, 4.389, 5.93], [6.038, 7.881, 12.256], [1.598, 4.3, 7.227], [2.266, 7.212, 10.47], [5.981, 8.136, 5.967], [7.051, 0.911, 11.029], [1.528, 5.65, 5.016], [5.51, 1.108, 10.413], [9.491, 1.085, 6.137], [6.054, 3.777, 8.969], [8.904, 10.156, 5.685], [3.611, 9.394, 7.463], [0.962, 7.053, 5.698], [8.493, 5.739, 10.836], [0.439, 9.917, 8.988], [9.995, 7.718, 9.865], [1.939, 1.491, 12.041], [6.252, 4.92, 10.071], [7.952, 10.009, 11.024], [3.581, 8.11, 10.458], [8.875, 8.168, 7.411], [4.966, 9.235, 8.354], [0.256, 5.11, 7.73], [7.226, 3.768, 12.268], [9.969, 6.147, 10.46], [3.306, 9.262, 5.864], [1.576, 5.26, 12.395], [5.327, 10.484, 9.282], [8.444, 2.309, 5.917], [3.25, 6.381, 23.623], [3.214, 0.302, 19.996], [3.246, 1.132, 23.626], [3.23, 5.29, 19.987], [6.748, 8.822, 23.682], [10.002, 2.493, 19.666], [4.995, 1.172, 21.672], [4.954, 10.444, 18.109], [10.249, 5.01, 22.152], [4.998, 2.425, 23.256], [1.5, 7.674, 23.254], [10.374, 4.049, 18.424], [8.497, 7.674, 23.253], [3.273, 7.927, 19.991], [1.565, 6.641, 19.636], [10.248, 10.349, 19.971], [8.498, 1.174, 21.671], [1.499, 2.424, 23.254], [1.252, 1.202, 19.563], [3.249, 8.822, 23.685], [6.636, 5.226, 19.966], [1.5, 3.896, 21.866], [1.494, 1.173, 21.67], [3.249, 3.573, 23.683], [10.247, 6.378, 23.624], [8.496, 6.424, 21.669], [4.737, 7.88, 17.895], [3.338, 9.282, 18.492], [6.747, 6.381, 23.624], [10.249, 3.57, 23.677], [10.291, 7.756, 19.586], [3.251, 10.26, 22.157], [10.393, 9.112, 17.94], [6.748, 1.132, 23.626], [6.748, 5.01, 22.153], [8.579, 5.033, 18.235], [10.338, 5.285, 20.082], [8.512, 6.665, 19.512], [5.253, 1.323, 19.509], [8.498, 9.147, 21.866], [6.748, 10.261, 22.156], [10.249, 8.818, 23.677], [6.749, 3.572, 23.68], [8.493, 1.072, 19.416], [4.996, 6.422, 21.667], [8.633, 8.001, 17.767], [8.43, 5.382, 14.388], [1.666, 2.758, 18.409], [3.081, 5.499, 16.171], [4.998, 3.895, 21.866], [4.998, 7.672, 23.254], [9.948, 0.745, 17.666], [2.581, 2.983, 15.98], [8.499, 2.425, 23.254], [3.231, 4.272, 14.498], [6.574, 4.13, 18.116], [4.998, 9.145, 21.867], [10.081, 3.07, 16.564], [8.542, 1.44, 16.099], [4.956, 6.604, 19.575], [10.25, 10.26, 22.154], [1.502, 9.146, 21.867], [3.249, 5.01, 22.153], [8.498, 3.897, 21.865], [4.712, 2.908, 18.459], [8.509, 8.286, 14.388], [7.063, 2.484, 19.334], [6.811, -0.034, 20.038], [10.71, 8.657, 15.993], [10.249, 1.128, 23.626], [1.497, 6.421, 21.669], [1.782, 0.043, 17.867], [10.07, 2.767, 11.839], [3.126, 8.569, 13.611], [3.8, 2.682, 13.455], [1.165, 8.814, 12.972], [6.753, 7.712, 19.556], [10.385, 0.812, 15.054], [1.715, 7.994, 17.984], [6.547, 8.369, 16.076], [6.605, 9.102, 18.032], [3.251, 7.896, 15.386], [7.629, 0.329, 17.626], [10.2, 9.514, 14.205], [1.133, 8.869, 10.966], [1.397, 5.373, 18.045], [2.9, 9.578, 10.57], [1.592, 6.906, 16.257], [4.902, 5.351, 17.935], [9.099, 10.35, 12.092], [6.448, 6.336, 12.294], [8.528, 6.765, 15.898], [8.505, 2.708, 14.358], [1.171, 1.622, 16.459], [6.85, 5.648, 16.422], [3.144, 4.118, 17.784], [7.164, 2.96, 16.523], [8.403, 2.091, 12.518], [9.983, 4.255, 14.832], [6.919, 4.221, 14.818], [2.82, 5.985, 13.097], [4.934, 6.558, 16.182]]}, "run_times": ["melt and quench of 2 cells with the learned potential PET-MAD, 64 runs (174 atoms): 2,165 to 7,647 s each on 4 vCPUs (AMD EPYC, Intel Xeon).", "r²SCAN relaxation, 128 runs (174 atoms): 92 to 1,336 s each on 16 vCPUs (AMD EPYC, Intel Xeon).", "HSE06 single point, 4 runs (174 atoms): 486 to 856 s each on 16 vCPUs (AMD EPYC, Intel Xeon)."]}